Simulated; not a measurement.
{"formula": "Hg2ZnS3", "space_group": "Cmc2_1", "property": "point defect", "of": {"defect": "Ni on Zn's site"}, "method": {"name": "r²SCAN supercell at one k-point, searched from several starting structures in PBEsol, corrected for its size, and set against HSE06's band edges", "program": "VASP 6.6.1, with our DFT code for the band edges and the permittivity, and pydefect 0.10.1 for the correction", "known_error": "Twenty-nine levels of Ti to Cu, nearly all in tetrahedral semiconductors, were 0.2 eV from measured ones on average, but both in gaps of over 3.5 eV were 0.8 too high; formation energies were 0.5 eV off for Schottky and Frenkel pairs, nearly all in halides, and a like calculation of neutral oxygen vacancies was 0.8 eV off."}, "notes": ["Charges from +4 to −2 were calculated, in a supercell of 48 atoms whose images lie 9.7 Å apart. There, at one mean-value k-point, away from Γ, VASP relaxed 33 defect structures with PBEsol, and then, with r²SCAN, the best at each charge that the defect held. A relaxation stops, often at its first step in the second functional, once it is predicted to gain under 4 meV more in the first or 8 meV in the second, and that gain is counted. One that runs out of steps may have up to 50 meV left. The size correction (after Kumagai and Oba) uses a static permittivity of 15.1 to 16.4 by axis."], "caution": "Some of these results are doubtful; see the notes after them.", "values": {"host_band_gap_eV": 1.26, "stable_charges": [1, 0], "further_charges_may_be_stable": true, "transition_levels": [{"charges": "+1/0", "above_valence_band_eV": 0.39, "below_conduction_band_eV": 0.87}], "formation_energy_with_fermi_level_at_valence_band_top_eV": {"+4": 0.86, "+3": 0.74, "+2": 0.17, "+1": -0.11, "0": 0.28, "-1": 1.88}, "formation_energy_with_fermi_level_in_mid_gap_eV": 0.28, "growth_for_these_energies": {"favours_the_defect": "most", "chemical_potentials_from_elements_at_0_K_eV": {"Ni": -0.49, "Zn": -1.48}, "in_equilibrium_with": ["the phases into which the crystal would decompose, in its place", "solid ZnS from the Materials Project", "solid NiS"]}, "unpaired_electrons": {"+1": 3, "0": 2}, "capture_of_a_carrier": {"charge_before": 1, "captures": "electron", "zero_phonon_line_eV": 0.87, "relaxation_energy_eV": 0.26, "mean_phonon_energy_meV": 26, "huang_rhys_factor": 9.8, "classical_barrier_to_nonradiative_capture_eV": 0.36, "emission_peak_if_radiative_eV": 0.61, "emission_width_at_300_K_eV": 0.28}}, "structure": {"cell": {"a": 12.163, "b": 7.035, "c": 6.626}, "sites": [["Hg", "8b", 0.1621, 0.1712, 0], ["Zn", "4a", 0, 0.3397, 0.4985], ["S", "4a", 0, 0.3579, 0.8524], ["S", "8b", 0.1558, 0.1774, 0.3876]], "relaxed_in": "r²SCAN", "starting_structure": "a calculated one from the Alexandria database"}, "ground_state": {"method": "r²SCAN", "program": "our DFT code", "energy_above_hull_meV_per_atom": 27, "magnetic_order": "none"}, "notes_on_the_results": {"notes": ["Aligned by the mean electrostatic potential, HSE06's valence-band top lies 0.38 eV below r²SCAN's, and its conduction-band bottom 0.24 eV above r²SCAN's, whose gap is 0.64 eV with the supercell's settings. These values leave out spin–orbit coupling, which narrows the ground state's gap by 0.02 eV. Unless it is said below, a deep level stays put while those edges move, so its depth changes by that edge's shift.", "No negative state was found to be stable in the gap (though the crossing (0/−1) lies only 0.34 eV inside the conduction band).", "At a charge of 0, with two unpaired electrons and 78% of the atoms' spin on one Ni, it has 4 S at 2.26 to 2.29 Å, where Zn had 4 S at 2.34 Å. At a charge of +1, with three unpaired electrons and 59% of the atoms' spin on one Ni, it has 4 S at 2.23 to 2.26 Å, where Zn had 4 S at 2.34 Å.", "These energies put the crystal 27 meV per atom above its competing phases of other formulas, which is within the functional's error, so it is taken as level with them, which narrows the chemical potentials' range or fixes them.", "At a charge of +1 the defect can capture an electron from the conduction-band bottom, which frees 0.87 eV. The atoms then move, by 3.4 amu^½ Å in mass-weighted distance, and give 0.26 eV to phonons, so the emission peaks at 0.61 eV. Of that relaxation, 0.10 eV is the correction for the cell's size, mostly for the ions' polarisation beyond it. The motion and its forces are only those within the cell. By the forces that set off that motion, the phonons' mean energy is 26 meV, and so the Huang–Rhys factor is 9.8. That makes the band 0.19 eV wide at half its height in the cold, and 0.28 eV at 300 K. The two states' parabolas cross 0.36 eV up, which is the classical barrier to capture without light. Any error in HSE06's gap passes into these energies. Stiff modes rule the phonons' mean energy, so the Huang–Rhys factor is a lower bound. This isn't the light of a transition within Ni's own d or f shells, which wasn't calculated. In our tests in GaN, this method's emission peaks were 0.15 to 0.9 eV too low.", "Where Ni has a partly filled d or f shell, its levels are less sure, since r²SCAN misplaces such a shell. At a charge of +4 a state with two unpaired electrons lay lowest in PBEsol, but had some of its charge in a band. So the one that was kept, with no unpaired electrons, may be an excited state, and that charge more stable than it seems.", "With the Fermi level at the valence-band top, the formation energy is 4.07 eV at a charge of −2. By these runs that charge is never stable, and in a larger cell the defect may not keep it.", "With the Fermi level less than 0.11 eV above the valence-band top its energy is below zero, so it would form until it had pushed the Fermi level back.", "At a charge of +3, where it isn't stable, the last carriers may be the band's own, which only so small a cell holds near the defect. An electron that might trap itself beside it wasn't sought. Only the nearest neighbours are listed, so longer bonds may be left out.", "The remaining notes are on the crystal's structure and ground state.", "Without spin–orbit coupling, a narrow gap in r²SCAN of a compound of Sb, Te, Hg or Tl can be too wide as well as too narrow."]}, "run_times": {"this_property": ["Our DFT code, r²SCAN single point (12 atoms, 36 k-points): 11 s on 4 vCPUs (AMD EPYC).", "Our DFT code, HSE06 single point (12 atoms, 64 k-points): 1.7 min on 16 vCPUs (AMD EPYC).", "Our DFT code, r²SCAN single point with band energies (12 atoms, 64 k-points, bands at 4 k-points): 15 s on 4 vCPUs (AMD EPYC).", "Our DFT code, r²SCAN DFPT Γ-point phonons, permittivity and Born charges with their ground state (12 atoms, 126 k-points, further k-points of its own for the field's response): 1.8 min on 16 vCPUs (AMD EPYC).", "pydefect, finite-size charge corrections, 38 runs: 1 to 4 s each on 4 vCPUs, summing to 92 s.", "Its runs, timed or not, include those on the perfect crystal, and any on an element, but not those behind its hull of competing phases."]}}